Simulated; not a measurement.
{"formula": "YB12", "space_group": "Fm-3m", "property": "electric field gradients and quadrupole couplings", "method": {"name": "r²SCAN", "program": "dft", "known_error": "In our tests on 74 crystals, 83 quadrupole couplings of various elements lay typically 10% from the measured ones, and within 25% four times in five, though small ones can be far off."}, "notes": ["The gradients are for atoms at rest. Vzz is the tensor's principal value of largest size. A coupling is the size of eQVzz/h, for the isotope's tabulated quadrupole moment Q (Stone, IAEA, INDC(NDS)-0833, 2021)."], "caution": "Some of these results are doubtful; see the notes after them.", "values": {"sites": {"Y": {"Vzz_1e21_V_per_m2": 0.0}, "B": {"Vzz_1e21_V_per_m2": 1.13, "asymmetry": 0.91, "Vzz_axis": "along ⟨110⟩", "isotope": "11B", "quadrupole_coupling_size_MHz": 1.11, "highest_NQR_line_MHz": 0.625}}}, "structure": {"cell": {"a": 7.49}, "sites": [["Y", "4a", 0, 0, 0], ["B", "48i", 0.5, 0.1689, 0.1689]], "relaxed_in": "r²SCAN", "starting_structure": "a measured one from the Crystallography Open Database"}, "ground_state": {"method": "r²SCAN", "program": "dft", "energy_above_hull_meV_per_atom": 0, "magnetic_order": "none"}, "notes_on_the_results": {"notes": ["By Löwdin's projections, B's p orbital along the axis of Vzz holds 0.73 electrons, and the two across it 0.82 each on average. These counts move charge from anions to cations, so they compare only between sites with like neighbours, and to about 0.03 electron. So small an imbalance says little about the gradient.", "Where the asymmetry is near 1, Vzz's sign and axis say little."]}, "run_times": {"this_property": ["r²SCAN single point with electric field gradients, 2 runs (13 atoms): 4 s (1,024 k-points) and 5 s (12×12×12 k-mesh) on 4 vCPUs (AMD EPYC).", "r²SCAN single point (13 atoms, 1,024 k-points): 4 s on 4 vCPUs (AMD EPYC).", "Together these used 52 vCPU-seconds."]}}